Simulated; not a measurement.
{"reaction": "SiMe3(vinyl) → SiMe3 + vinyl", "what": "Loss of vinyl from trimethyl(vinyl)silane as a radical, in the gas", "ligands": {"Me": "methyl", "vinyl": "vinyl"}, "about": "Each species is calculated as one uncharged molecule in vacuum, in its lowest form found, whatever its form in a real solid, liquid or vapour. Molecules are chosen to fill series, and some have never been made.", "series": ["Loss of vinyl from MMe3(vinyl) as a radical, in the gas", "Loss of X from SiMe3X as a radical, in the gas", "Loss of vinyl from Si(vinyl)Z3 as a radical, in the gas"], "method": {"program": "The DFT code, in Gaussian basis sets, with all electrons and scalar relativity (X2C).", "structures": "Shapes, conformers and spins were searched with the learned potential OrbMol-v2. The lowest few of each spin were then relaxed in PBE0-D3(BJ), which also gave the harmonic vibrations. That used x2c-TZVPPall on C and H, and the energies' basis on other atoms.", "energies": "Single points on those structures, each with a search for lower electronic states, in x2c-TZVPPall (quadruple zeta from K on) with added diffuse functions, and with no counterpoise correction. Open shells are unrestricted, and so is a singlet where that lowers it. Each species has the spin that is lowest in ωB97M-V, which is the main method. ωB97M(2) is a double hybrid.", "CCSD(T)": "On restricted Hartree–Fock orbitals, in x2c-TZVPPall, plus MP2's change on going to x2c-QZVPPall with added diffuse functions. Hf to Hg instead have cc-pwCVTZ-PP and cc-pwCVQZ-PP, with core potentials. The valence is correlated, with any shells just under it, and the rest is frozen. It isn't extrapolated to a complete basis.", "thermal_terms": "An ideal gas at 1 bar, of rigid rotors with PBE0-D3(BJ)'s unscaled harmonic vibrations. The entropy of modes under about 100 cm⁻¹ is damped by Grimme's formula. Only one conformer counts, so entropies and free energies of floppy molecules are rough. All the methods share these terms, and the spin–orbit shift.", "charges_and_bond_orders": "Intrinsic charges and spin populations come from the DFT code's own form of intrinsic atomic orbitals, and bond orders are Wiberg–Mayer indices in similar orbitals.", "spin_orbit_coupling": "Only degenerate radicals' first-order lowering is counted, from their PBE0 orbitals, or for a free atom from the DFT code's built-in PBE atom."}, "check_against_measurements": "This reaction counts as unchecked, as the check had too few cases like it. On 36 measured main-group bond enthalpies (nearly all to H, halogens or alkyls, and none of them to Ga or In), ωB97M-V is off by a mean of 10 kJ/mol (3.1%), and passes the marks that were set beforehand.", "check_of_the_search": "Of 139 random reactions that were searched again, with 2.5 times the effort and other random starts, 0 of 263 species and 2 of 32 saddles came out over 4 kJ/mol lower. The largest fall in a barrier was 41 kJ/mol (13%). The reaction enthalpies moved by a mean of 0.1 kJ/mol (0.04%). That leaves out 1 whose repeat hadn't ended.", "products_less_reactants": {"enthalpy_at_298_K_kJ_per_mol": {"ωB97M-V": 426.5, "PBE0-D3(BJ)": 402.3, "r²SCAN-D4": 386.4, "ωB97M(2)": 426.2, "CCSD(T)": 418.2}, "agreement": "The 5 values agree on its sign. They span 40 kJ/mol, or 9% of ωB97M-V's.", "its_parts_kJ_per_mol": {"ωB97M-V electronic energy": 441.4, "spin–orbit shift": 0.0, "PBE0-D3(BJ) zero-point energy": -18.5, "heating to 298 K": 3.6}, "PBE0-D3(BJ)_entropy_at_298_K_J_per_mol_K": 176, "ωB97M-V_Gibbs_energy_at_1_bar_kJ_per_mol": {"298 K": 374, "500 K": 338, "700 K": 302}, "D3(BJ)_dispersion's_part_of_PBE0's_value_kJ_per_mol": 10.7}, "the_broken_bond_in_PBE0-D3(BJ)": {"ligand": "vinyl", "distances_Å": {"Si–C": 1.869}, "bond_order": 0.87, "relaxed_force_constant_N_per_m": 291, "ligand's_intrinsic_charge_e": -0.3, "ligand's_Bader_charge_e": -0.73, "electronic_energy_to_part_the_unrelaxed_fragments_kJ_per_mol": 438, "their_relaxation_afterwards_kJ_per_mol": {"the rest": 0, "the ligand": -21}}, "ceilings_on_the_rate": {"method": "A rough ceiling, as no path was searched: the equilibrium constant, times the rate at which the two products would rejoin if every collision of hard spheres 5 Å across did so, and at most kT/h. A barrier to rejoining, a change of spin or the need to line up makes the real rate lower, perhaps by powers of ten. It's the forward rate alone, in the high-pressure limit, so a small molecule at a reactor's pressure can be far slower, and a surface far faster. The rates aren't checked against measurements, and an error of 10 kJ/mol changes one 8-fold at 300 °C. The methods share their entropies, whose error can be tenfold too, and isn't in the spread.", "200 °C": {"log10_of_the_rate_per_s": {"ωB97M-V": -27.9, "PBE0-D3(BJ)": -25.2, "r²SCAN-D4": -23.5, "ωB97M(2)": -27.8, "CCSD(T)": -27.0}, "spread_across_methods_in_powers_of_ten": 4.4, "in_ωB97M-V": {"set_by": "the products' parting", "ΔH_kJ_per_mol": 426, "log10_of_the_prefactor_of_exp(−ΔH/RT)_per_s": 19.1}}, "300 °C": {"log10_of_the_rate_per_s": {"ωB97M-V": -19.7, "PBE0-D3(BJ)": -17.5, "r²SCAN-D4": -16.0, "ωB97M(2)": -19.7, "CCSD(T)": -18.9}, "spread_across_methods_in_powers_of_ten": 3.7, "in_ωB97M-V": {"set_by": "the products' parting", "ΔH_kJ_per_mol": 425, "log10_of_the_prefactor_of_exp(−ΔH/RT)_per_s": 19.1}}, "400 °C": {"log10_of_the_rate_per_s": {"ωB97M-V": -13.9, "PBE0-D3(BJ)": -12.1, "r²SCAN-D4": -10.8, "ωB97M(2)": -13.9, "CCSD(T)": -13.3}, "spread_across_methods_in_powers_of_ten": 3.1, "in_ωB97M-V": {"set_by": "the products' parting", "ΔH_kJ_per_mol": 424, "log10_of_the_prefactor_of_exp(−ΔH/RT)_per_s": 19.0}}}, "species": [{"species": "SiMe3(vinyl)", "name": "trimethyl(vinyl)silane", "formula": "C5H12Si", "spin": "singlet", "starts_relaxed": {"by the learned potential": 32, "by DFT, until clearly higher": 2}, "in_PBE0-D3(BJ)": {"bonds_to_the_centre": [{"ligand": "Me", "count": 3, "distances_Å": {"Si–C": 1.875}, "bond_order": 0.89, "relaxed_force_constant_N_per_m": 282, "ligand's_intrinsic_charge_e": -0.29}, {"ligand": "vinyl", "count": 1, "distances_Å": {"Si–C": 1.869}, "bond_order": 0.87, "relaxed_force_constant_N_per_m": 291, "ligand's_intrinsic_charge_e": -0.3}], "angles_degrees": {"C–Si–C": [109, 110]}, "centre's_charge_e": {"intrinsic": 1.18, "Bader": 2.85}, "dipole_moment_D": 0.17, "highest_filled_level_eV": -7.61, "orbital_gap_eV": 7.38, "zero_point_energy_kJ_per_mol": 402.2, "entropy_at_298_K_J_per_mol_K": 394, "strongest_harmonic_infrared_bands_[cm⁻¹,km/mol]": [[856, 162], [874, 153], [996, 35], [1270, 81], [3130, 76]], "atoms_Å": "Si 0.000 0.000 0.000; C 1.720 -0.355 -0.656; H 2.329 -0.864 0.095; H 2.233 0.570 -0.930; H 1.678 -0.994 -1.541; C 0.130 1.110 1.506; H 0.708 0.629 2.299; H -0.858 1.343 1.907; H 0.626 2.051 1.256; C -1.034 0.830 -1.322; H -2.041 1.050 -0.962; H -1.121 0.203 -2.213; H -0.575 1.774 -1.625; C -1.933 -2.088 -0.006; C -0.800 -1.612 0.504; H -2.483 -1.552 -0.774; H -2.365 -3.031 0.314; H -0.309 -2.211 1.271"}}, {"species": "SiMe3", "name": "trimethylsilicon", "formula": "C3H9Si", "spin": "doublet", "⟨S²⟩_in_ωB97M-V": 0.751, "starts_relaxed": {"by the learned potential": 16, "by DFT, until clearly higher": 1}, "in_PBE0-D3(BJ)": {"bonds_to_the_centre": [{"ligand": "Me", "count": 3, "distances_Å": {"Si–C": 1.879}, "bond_order": 0.93, "relaxed_force_constant_N_per_m": 273, "ligand's_intrinsic_charge_e": -0.28}], "angles_degrees": {"C–Si–C": [110]}, "centre's_charge_e": {"intrinsic": 0.85, "Bader": 2.1}, "centre's_intrinsic_spin_population": 0.89, "dipole_moment_D": 0.73, "highest_filled_level_eV": -5.2, "orbital_gap_eV": 3.71, "zero_point_energy_kJ_per_mol": 287.4, "entropy_at_298_K_J_per_mol_K": 337, "strongest_harmonic_infrared_bands_[cm⁻¹,km/mol]": [[725, 30], [860, 192], [1261, 46], [3029, 30], [3112, 22]], "atoms_Å": "Si 0.000 0.000 0.000; C 0.054 0.152 1.872; H -0.564 -0.611 2.349; H 1.072 0.048 2.250; H -0.323 1.133 2.182; C 1.090 1.308 -0.794; H 0.731 2.309 -0.529; H 1.080 1.225 -1.882; H 2.124 1.222 -0.457; C -1.767 0.159 -0.618; H -2.412 -0.603 -0.177; H -2.173 1.140 -0.350; H -1.819 0.059 -1.704"}}, {"species": "vinyl", "name": "vinyl radical", "formula": "C2H3", "smiles": "[CH]=C", "spin": "doublet", "⟨S²⟩_in_ωB97M-V": 0.762}], "run_times": ["search over shapes, conformers and spins, with the learned potential OrbMol-v2, 3 runs (5 to 18 atoms): 14 to 53 s each on 4 vCPUs (AMD EPYC).", "PBE0-D3(BJ) relaxations and vibrations, in the DFT code (18 atoms): 67 s on 8 vCPUs (AMD EPYC).", "single points in four functionals, with PBE0's charges and bond orders, in the DFT code (18 atoms): 81 s on 8 vCPUs (AMD EPYC).", "PBE0-D3(BJ) relaxations and vibrations, in the DFT code, 2 runs (5 to 13 atoms): 19 to 30 s each on 4 vCPUs (AMD EPYC).", "single points in four functionals, with PBE0's charges and bond orders, in the DFT code, 2 runs (5 to 13 atoms): 16 to 47 s each on 4 vCPUs (AMD EPYC).", "CCSD(T) in a triple-zeta basis, and MP2 in a quadruple-zeta one, in the DFT code, 2 runs (13 to 18 atoms): 43 to 134 s each on 16 vCPUs (AMD EPYC).", "CCSD(T) in a triple-zeta basis, and MP2 in a quadruple-zeta one, in the DFT code (5 atoms): 8 s on 4 vCPUs (AMD EPYC).", "PBE0-D3(BJ) single points of the two unrelaxed fragments, in the DFT code (13 atoms): 7 s on 4 vCPUs (AMD EPYC)."]}